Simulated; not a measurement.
{"formula": "Ba2PdGe2", "space_group": "C2/m", "property": "orbital make-up of the electronic states", "method": {"name": "r²SCAN, with Löwdin's projections of the states", "program": "our DFT code", "known_error": "In our tests on 61 crystals, our DFT code and VASP agreed within 0.05 eV on a centre and 1 point on a share nine times in ten, but another choice of orbitals often changes a share by 10 to 60% of itself, and typically moves a centre by 0.1 eV, or by 0.3 for an early metal's d and 0.7 for a metal's p."}, "notes": ["Our DFT code projects the states on free atoms' orbitals, made orthogonal by Löwdin's method, and our own script averages over energy, so counts and shares are approximate.", "A shell's centre is the mean energy of the middle 80% of its filled states, over all its element's atoms, and its marks are the means around their 10% and 90% points. Its count includes its share of the bonds, so a formally empty shell has one too.", "Energies are from the Fermi level, and states are counted down to −12 eV, or −17 for Ba 5p, Ge 4s and Ge 4p. A shell may have gaps between its marks, so its centre is a mean and needn't be a level. Weight in a distant band can pull a mark far out, and the centre too.", "Densities of states are of both spins, and are converged to about 5%, except beside narrow peaks and in dips. Those at the Fermi level are averaged over about 0.1 eV, so beside a steep edge they take in its tail.", "The rest of the states lies in shells that aren't named, such as most elements' outer s, or in no orbital, as between the atoms. Most metals' empty p shells aren't projected on, so their neighbours' counts and shares take in part of that weight.", "The empty d shell of Ba is projected on for the shares, and not for the counts.", "The d shell of Ba is wide enough to take in part of the neighbours' states, so its weight at the Fermi level can be too high.", "These states are calculated without spin–orbit coupling, which would split Ba 5p."], "structure": {"cell": {"a": 12.124, "b": 4.617, "c": 11.488, "beta": 115.34}, "sites": [["Ba", "4i", 0.107, 0, 0.3952], ["Ba", "4i", 0.2816, 0, 0.8479], ["Pd", "4i", 0.445, 0, 0.1821], ["Ge", "4i", 0.0402, 0, 0.9201], ["Ge", "4i", 0.4071, 0, 0.3917]], "relaxed_in": "r²SCAN", "starting_structure": "a calculated one from the Open Quantum Materials Database"}, "values": {"filled_shells": {"Ba 5p": {"electrons_per_atom": 6.0, "centre_eV": -13.71, "lower_mark_eV": -14.0, "upper_mark_eV": -13.2}, "Pd 4d": {"electrons_per_atom": 9.5, "centre_eV": -2.83, "lower_mark_eV": -3.5, "upper_mark_eV": -1.7}, "Ge 4s": {"electrons_per_atom": 1.6, "centre_eV": -8.07, "lower_mark_eV": -9.8, "upper_mark_eV": -4.6}, "Ge 4p": {"electrons_per_atom": 3.4, "centre_eV": -1.92, "lower_mark_eV": -5.8, "upper_mark_eV": -0.4}}, "states_at_the_fermi_level_per_eV_per_atom": 0.42, "mean_states_per_eV_per_atom_in_ranges_from_the_fermi_level": {"−1.5 to 0 eV": 0.67, "−0.3 to 0 eV": 0.49, "0 to 0.3 eV": 0.55, "0 to 1.5 eV": 0.56}, "shares_at_the_fermi_level_percent": {"Ge 4p": 50, "Ba 5d": 33, "Pd 4d": 9, "Ge 4s": 1, "the rest": 7}, "states_at_the_fermi_level_per_eV_per_atom_of_its_element": {"Ba 5d": 0.34, "Pd 4d": 0.2, "Ge 4s": 0.008, "Ge 4p": 0.53}}, "ground_state": {"method": "r²SCAN", "program": "our DFT code", "energy_above_hull_meV_per_atom": 81, "magnetic_order": "none"}, "notes_on_the_results": {"notes": ["Within 1.5 eV of the Fermi level the density of states, per eV and atom and averaged over about 0.1 eV, is highest (0.95) at +1.40 eV. Within 1.5 eV of the Fermi level it is lowest (0.24) at +0.65 eV."]}, "run_times": {"this_property": ["Our DFT code, r²SCAN single point with density of states, 2 runs (10 atoms, 9×9×9 k-mesh, 16×16×16 k-mesh for the density of states): 2.0 to 3.6 min each on 16 vCPUs.", "Of these, the runs added for the analysis of the shells (methods run: r²SCAN) used 33 vCPU-minutes.", "Of these, the runs added for the analysis of the Fermi level (methods run: r²SCAN) used 57 vCPU-minutes.", "A calculation may also rest on runs that weren't added for it."]}}